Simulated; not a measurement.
{"formula": "PbSnAt4", "space_group": "P2/m", "property": "Mössbauer parameters", "of": {"nucleus": "119Sn"}, "method": {"name": "r²SCAN+rVV10", "program": "dft", "known_error": "In our tests its isomer shifts missed 27 measured ones by 0.12 mm/s on average, and its splittings were typically a quarter off, and too large for tin(II)."}, "notes": ["The parameters are for atoms at rest. Velocities are for the γ ray of 23.87 keV. The splitting has the sign of eQVzz, for the excited level's tabulated quadrupole moment Q of −132 mb (Stone, IAEA, INDC(NDS)-0833, 2021).", "The isomer shift is against CaSnO₃ or SnO₂, from the density at the nucleus by a straight line that is fitted to the measured shifts of 27 sites. How well it ranks similar crystals hasn't been tested.", "Spin–orbit coupling is left out, which can move the gradients at and beside Pb, Sn and At. In our tests it moved some heavy elements' by next to nothing, and Bi's in Bi₂Se₃ by over half.", "The remaining notes are on the crystal's structure and ground state.", "Nearly all the compounds of At from which the hull is built are copies of like elements' compounds, so a missing competing phase is likelier than usual.", "Spin–orbit coupling, left out unless a result names it, is strong in At. In our r²SCAN tests it raised four astatides' formation energies by 0.2 eV per At atom, lowered KAtF₄'s by as much, and narrowed the astatides' gaps by up to 0.9 eV.", "The ground state's two gaps alone don't show whether spin–orbit coupling has inverted the bands.", "Without spin–orbit coupling, the gap in r²SCAN+rVV10 of a compound of Pb, Bi or Po can be far wider than the real one, as it is in PbTe and Bi₂Te₃.", "With spin–orbit coupling a gap in r²SCAN+rVV10 is usually too narrow, unless the bands are inverted, so it needn't be nearer the real one than the gap without."], "structure": {"cell": {"a": 7.224, "b": 4.573, "c": 7.925, "beta": 90.04}, "sites": [["Pb", "1a", 0, 0, 0], ["Sn", "1f", 0, 0.5, 0.5], ["At", "2m", 0.2693, 0, 0.3375], ["At", "2n", 0.2729, 0.5, 0.8293]], "relaxed_in": "r²SCAN+rVV10", "starting_structure": "a guess, made by putting other elements into another crystal's structure, with its cell estimated from like compounds, by learned potentials and a fit to DFT's volumes"}, "values": {"sites": {"Sn": {"isomer_shift_mm_per_s": 3.92, "quadrupole_splitting_mm_per_s": 0.01, "Vzz_1e21_V_per_m2": -0.143, "asymmetry": 0.62, "Vzz_axis": "along b"}}}, "ground_state": {"method": "r²SCAN+rVV10", "program": "dft", "energy_above_hull_meV_per_atom": 0, "magnetic_order": "none"}, "notes_on_the_results": {"notes": ["By Löwdin's projections, Sn's valence shell holds 1.98 s and 1.78 p electrons, of which the p orbital along the axis of Vzz holds 0.59 electrons, and the two across it 0.59 each on average. These counts move charge from anions to cations, so they compare only between sites with like neighbours, and to about 0.03 electron. In our tests an imbalance of under 0.2 electron followed the gradient poorly. In a few test crystals an s electron was worth about +3.6 mm/s of shift, and a p electron −0.4."]}, "run_times": {"this_property": ["r²SCAN+rVV10 single point with electric field gradients (6 atoms, 144 k-points): 33 s on 4 vCPUs (Intel Xeon).", "r²SCAN+rVV10 single point (6 atoms, 144 k-points): 48 s on 4 vCPUs (Intel Xeon).", "Together these used 5.4 vCPU-minutes."]}}